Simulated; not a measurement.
{"formula": "KNbSi2O7", "space_group": "P4bm", "property": "band gap under pressure", "method": {"name": "r²SCAN, from cells of slightly less and more volume with the shape and atoms relaxed, at 0 K", "program": "dft", "known_error": "In our tests of r²SCAN on nine mostly stiff crystals without moments, the gap's dE/d ln V was on average 1.0 eV from the measured one and its dE/dP 7 meV per GPa, though a soft crystal's error per GPa can be many times that."}, "notes": ["The remaining notes are on the crystal's structure and ground state.", "In a wide-gap oxide of Ti, V, Nb, Ta, Mo or W, the gap in r²SCAN is typically 0 to 15% below the measured edge of absorption, by our tests."], "caution": "Some of these results are doubtful; see the notes after them.", "structure": {"cell": {"a": 8.78, "c": 8.119}, "sites": [["K", "4c", 0.1787, 0.6787, 0], ["Nb", "2a", 0, 0, 0.2254], ["Nb", "2a", 0, 0, 0.7291], ["Si", "4c", 0.3765, 0.8765, 0.3087], ["Si", "4c", 0.3763, 0.8763, 0.7025], ["O", "2a", 0, 0, 0.0058], ["O", "2a", 0, 0, 0.5096], ["O", "2b", 0.5, 0, 0.2362], ["O", "2b", 0.5, 0, 0.7749], ["O", "4c", 0.3814, 0.8814, 0.5056], ["O", "8d", 0.0767, 0.212, 0.2392], ["O", "8d", 0.0762, 0.2114, 0.7715]], "relaxed_in": "r²SCAN", "starting_structure": "a measured one from the Crystallography Open Database"}, "values": {"gap_slope_with_pressure_meV_per_GPa": 5.2, "gap_slope_with_log_volume_eV": -0.49, "least_direct_gap_slope_with_log_volume_eV": -0.07, "hydrostatic_bulk_modulus_GPa": 94.5}, "ground_state": {"method": "r²SCAN", "program": "dft", "energy_above_hull_meV_per_atom": 0, "band_gap_eV": 4.13, "magnetic_order": "none"}, "notes_on_the_results": {"notes": ["With 2% less and more volume (steps of 0.02 in ln V), and the shape and atoms relaxed, the pressure changes by +2.04 and −1.74 GPa, which is a bulk modulus of 94.5 GPa. Each 1% of volume changes a by 0.15% and c by 0.69%.", "The r²SCAN gap changes by +8 meV when squeezed and by −12 meV when stretched, so dE/d ln V is −0.49 eV and dE/dP is 5.2 meV per GPa.", "The least direct gap changes by −1 meV when squeezed and by −4 meV when stretched, so its dE/d ln V is −0.07 eV and its dE/dP is 0.7 meV per GPa. The two sides differ, so that slope is rough.", "A slope of under 1 eV in the volume is within the method's error, so even its sign is unsure."]}, "run_times": {"this_property": ["r²SCAN relaxation in a fixed cell, 7 runs (44 atoms, 72 k-points): from 25 s (3 steps) to 60 s (6 steps) on 16 vCPUs (AMD EPYC), summing to 5.2 min.", "r²SCAN single point with band energies, 3 runs (44 atoms, 3×3×3 k-mesh, bands at 27 k-points): 26 to 34 s each on 16 vCPUs (AMD EPYC), summing to 89 s.", "Together these used 1.8 vCPU-hours."]}}